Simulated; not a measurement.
{"formula": "BaZnGa", "space_group": "P-6m2", "property": "electric field gradients and quadrupole couplings", "method": {"name": "r²SCAN", "program": "dft", "known_error": "In our tests on 74 crystals, none a known magnet or with a U, 83 quadrupole couplings lay typically 10% from the measured ones, but small ones can be far off, and in four salts with nearly degenerate d orbitals Fe's Mössbauer splittings were mostly 1.6 to 3 times too large."}, "notes": ["The gradients are those of the magnetic state, whose order, uneven filling of the orbitals or slight distortion can give a site a gradient or an asymmetry that the structure's symmetry forbids."], "caution": "Some of these results are doubtful; see the notes after them.", "structure": {"cell": {"a": 4.399, "c": 5.129}, "sites": [["Ba", "1a", 0, 0, 0], ["Zn", "1d", "1/3", "2/3", 0.5], ["Ga", "1f", "2/3", "1/3", 0.5]], "relaxed_in": "r²SCAN", "starting_structure": "a calculated one from the Alexandria database"}, "values": {"sites": null}, "ground_state": {"method": "r²SCAN", "program": "dft", "energy_above_hull_meV_per_atom": 46, "magnetic_order": "ferromagnetic", "kind_of_order_is_decided_in_this_method": false}, "notes_on_the_results": {"notes": ["The gradients are for atoms at rest. Vzz is the tensor's principal value of largest size, in 10²¹ V/m², and η its asymmetry. C_Q is the size of eQVzz/h, for ⁶⁹Ga, which has spin 3/2 and Q = +171 mb (Stone, IAEA, INDC(NDS)-0833, 2021). None is given as a value, since a gradient at Ga didn't settle.", "The gradient at Ga didn't settle, since its Vzz of about −0.31 changes by 0.09 on a coarser mesh of k-points.", "Vzz at other sites: Ba −11.5, Zn +4.91.", "At another element's site that isn't called unsure, a coarser mesh of k-points may change the gradient by up to a quarter, or by 0.04 × 10²¹ V/m² where it is small.", "The remaining notes are on the crystal's structure and ground state.", "The magnetic order is undecided, since no order with opposed spins was tried. DFT often gives a metal weak moments that the real one lacks, so this one's may not be real."]}, "run_times": {"this_property": ["r²SCAN single point with electric field gradients (3 atoms, 14,872 k-points, spin-polarised): 54 s on 16 vCPUs (AMD EPYC).", "r²SCAN single point with electric field gradients (3 atoms, 5,776 k-points, spin-polarised): 3.2 min on 4 vCPUs (Intel Xeon).", "Together these used 27 vCPU-minutes."]}}